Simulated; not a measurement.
{"formula": "Cs2AgTaS4", "space_group": "Fddd", "property": "lattice thermal conductivity", "of": {"temperature_K": 600}, "method": {"name": "the phonons' Boltzmann equation with three-phonon, four-phonon and isotope scattering, and wave-like tunnelling between branches, on forces from r²SCAN+rVV10", "program": "The DFT code, phono3py 4.13 and FourPhonon 1.3, with our own scripts for the force constants", "known_error": "In our tests near 300 K, some in PBEsol, crystals that were too anharmonic for this method or had imaginary modes came out at 0.3 to 4 times the measured value."}, "notes": ["Wavevectors q are in the reciprocal axes of the conventional cell.", "The values leave out spin–orbit coupling.", "The remaining notes are on the crystal's structure and ground state.", "r²SCAN+rVV10 puts Cu's and Ag's filled d levels too high, so such a compound's gap is typically 0.6 to 1.1 eV too narrow, and can close."], "caution": "Some of these results are doubtful; see the notes after them.", "values": {"conductivity_W_per_m_K": null}, "structure": {"origin_choice": 2, "cell": {"a": 5.954, "b": 14.031, "c": 24.372}, "sites": [["Cs", "16g", 0.125, 0.125, 0.4452], ["Ag", "8a", 0.125, 0.125, 0.125], ["Ta", "8b", 0.125, 0.125, 0.625], ["S", "32h", 0.0907, 0.2789, 0.9297]], "relaxed_in": "r²SCAN+rVV10", "starting_structure": "a measured one from the Crystallography Open Database"}, "ground_state": {"method": "r²SCAN+rVV10", "program": "dft", "energy_above_hull_meV_per_atom": 0, "magnetic_order": "none"}, "notes_on_the_results": {"notes": ["The conductivity isn't settled, since at 600 K the calculated widths of its phonons are on average 16.4% of their frequencies, counting none as over 100%, and we trust this perturbation theory only up to 8%. Without four-phonon scattering, whose calculated rates are unsure once they are so high, the mean width would be 8.8%. The fitted force constants give no imaginary phonon.", "The solution itself came to 0.30 W/(m K), as a mean over directions. That and the figures below may be far off, and count as no values. In our tests, crystals that were too anharmonic mostly came out at 0.4 to 0.9 times their measured conductivities, but CuI at 4 times. The force constants were fitted to the forces in 86 randomly displaced supercells, with Born charges found by perturbation theory with r²SCAN.", "By direction, the solution came to 0.40 W/(m K) along a, 0.23 along b and 0.25 along c.", "The heat capacity is 1.28 MJ/(m³ K). In displacements as large as classical thermal motion's, the cubic forces are 29% of the harmonic ones. The strongest bonds set that figure, which says little of a loosely held atom. Over all the modes, most of which carry little heat, the phonons' widths are on average 16.4% of their frequencies, and would be 8.8% without four-phonon scattering. Four-phonon collisions make 33% of the scattering of those that carry the heat.", "Half of the heat is carried by phonons below 24 cm⁻¹, and nine tenths below 100, in a spectrum that reaches 427 and whose widest gap runs from 257 to 397. Half is carried by free paths of over 2.8 nm, in modes that hold 1.2% of the heat capacity. Half is carried by phonons that are faster than 1.3 km/s, and half by those that live longer than 2.0 ps. These medians follow whichever modes still carry the heat, so more scattering can raise them.", "By frequency, in steps of 20 cm⁻¹ from zero, the shares of the heat are 41, 24, 8, 5, 11, 6 and 3%, with 2% above 140. By branch, counted from the lowest at each wavevector, the first 6 carry 23, 16, 9, 9, 4 and 1%, and the other 42 together 37%.", "These are the 8 modes with the largest shares of the heat on this mesh of 540 wavevectors, each with its number of equivalent wavevectors, its frequency, speed and lifetime, and their joint share: branch 2 at q = (1/9, 0, 1/3), ×4, 12 cm⁻¹, 1.9 km/s, 14 ps, 3.3%; branch 3 at q = (0, 0, 1/3), ×2, 11 cm⁻¹, 2.4 km/s, 18 ps, 3.0%; branch 3 at q = (0, 1/5, 0), ×2, 11 cm⁻¹, 2.3 km/s, 18 ps, 3.0%; branch 1 at q = (1/9, 0, 0), ×2, 6 cm⁻¹, 1.2 km/s, 38 ps, 2.4%; branch 1 at q = (1/9, 1/5, 0), ×4, 9 cm⁻¹, 1.3 km/s, 19 ps, 2.1%; branch 2 at q = (1/9, 1/5, 1/3), ×8, 15 cm⁻¹, 1.6 km/s, 7.2 ps, 2.0%; branch 1 at q = (0, 1/5, 1/3), ×4, 8 cm⁻¹, 1.2 km/s, 24 ps, 2.0%; branch 1 at q = (0, 0, 1/3), ×2, 4 cm⁻¹, 0.83 km/s, 83 ps, 1.7%. The modes nearest Γ also stand for the longer waves that the mesh misses, so their shares, and those of the lowest frequencies, depend on the mesh. The four-phonon rates are sampled at random, so the lifetime and share of a mode that is scattered mostly that way can be far off.", "It would be 40% higher without four-phonon scattering, the same with one isotope of each element, and the same by relaxation times. Tunnelling between modes gives 49% of it, or 0.14 W/(m K), which is left out of the shares of the heat above. Our own correction for the longest sound waves, which phono3py's mesh samples poorly, gives 6% of the conductivity. In grains of 100 nm, whose walls scatter every phonon, it is 0.28 W/(m K), or 93% as much. That includes 0.14 W/(m K) of tunnelling, which was calculated again with the walls' scattering added to the modes' widths. Of the heat in those grains, tunnelling aside, half is carried below 26 cm⁻¹ and nine tenths below 101, and the lowest three branches carry 44%. With tunnelling, the conductivity within such a grain is 0.39 W/(m K) along a, 0.22 along b and 0.23 along c. Tunnelling isn't calculated again for the mean values without four-phonon scattering and with one isotope of each element, but is held at 0.14 W/(m K).", "By the fitted force constants, the lowest optical mode at Γ is 15 cm⁻¹, with 74% of its kinetic energy on Cs and 15% on S; and the lowest mode of the waves that double the cell, at the zone-boundary point q = (0, 0, 1), is 9 cm⁻¹, with 40% of its kinetic energy on Cs, 26% on Ta, 19% on S and 15% on Ag. Under 40 cm⁻¹ the fit can be off by tens of cm⁻¹, and can hide a weak instability. A mode can be low because its atoms are heavy, so these shares needn't show which atom is held most loosely.", "At 600 K its phonons are strongly damped. Heat then also shifts their frequencies, which is left out, and can change the value by a third or more.", "A separate calculation of its harmonic spectrum, by frozen waves, found no imaginary mode at its own wavevectors."]}, "run_times": {"this_property": ["Drawing of randomly displaced supercells: 2 s on 4 vCPUs (AMD EPYC).", "r²SCAN+rVV10 single point, 90 runs: from 12 s (48 atoms, 6 k-points) to 60 s (80 atoms, 6 k-points) on 16 vCPUs, summing to 39 min.", "r²SCAN DFPT permittivity and Born charges with their ground state (16 atoms, 48 k-points, further k-points of its own for the field's response): 20 s on 16 vCPUs (AMD EPYC).", "phono3py and FourPhonon, phonon Boltzmann transport with three-phonon scattering and randomly sampled four-phonon processes, after a fit of force constants to given forces (16 atoms, 540 three-phonon q-points): 4.8 min on 16 vCPUs (Intel Xeon).", "Together these used 12 vCPU-hours."]}}